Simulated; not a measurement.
{"formula": "MnF2", "space_group": "Pbcn", "property": "lattice thermal conductivity", "of": {"temperature_K": 300}, "method": {"name": "the phonons' Boltzmann equation with three-phonon, four-phonon and isotope scattering but none by spins, and wave-like tunnelling between branches, on forces from r²SCAN+U", "program": "The DFT code, phono3py 4.13 and FourPhonon 1.3, with our own scripts for the force constants", "known_error": "In our test of r²SCAN near 300 K on 44 crystals that are bonded in three dimensions, it lay typically 13% above single crystals' measured values and 50% above polycrystals', and one in ten was off by a factor of 2. None of those was a metal or a magnet, or held hydrogen."}, "notes": ["The conductivity is a mean over directions, for the perfect lattice as it is at 0 K, whether or not that survives to this temperature.", "The force constants were fitted to the forces in 58 randomly displaced supercells, with Born charges found by perturbation theory with PBEsol+U, on the crystal as relaxed in that, with a U of 3.9 eV on Mn.", "The forces are those of the antiferromagnetic state that was calculated, at 0 K. Heat that the spins carry is left out, and so is their scattering of phonons. That scattering would lower the lattice's part, above all where the spins are disordered. In our test at 300 K, MnF₂, MnO and MnTe, and NiO and Fe₂O₃ with a U, came out at 0.7 to 1.4 times their measured conductivities, but Cr₂O₃ at 3.4 times.", "The strongest bonds set the cubic forces' share, which says little of a loosely held atom.", "The carriers' medians are weighted by the heat that each mode carries, and that of the free path needn't be the product of the other two. These medians follow whichever modes still carry the heat, so more scattering can raise them.", "Branches are counted from the lowest at each wavevector.", "The phonons' mesh has 729 wavevectors, and a listed mode's share of the heat is that of all its equivalent wavevectors together. The modes nearest Γ also stand for the longer waves that the mesh misses, so their shares, and those of the lowest frequencies, depend on the mesh.", "Tunnelling between branches is in the conductivity, and is left out of the shares of the heat and of the medians.", "The heat capacity and the diffusivity too are the vibrations' alone.", "Wavevectors q are in the reciprocal axes of the conventional cell.", "The remaining notes are on the crystal's structure and ground state.", "In our tests on five chlorides and bromides, the gap in r²SCAN with a U was up to 1.5 eV too narrow. We have tested no fluoride, whose gap may be several eV too narrow.", "r²SCAN+U can choose the wrong magnetic order, or give one to a crystal that really has none."], "caution": "The crystal's structure or ground state is in some doubt; see the notes after the results.", "values": {"conductivity_W_per_m_K": 4.2, "conductivity_by_axis_W_per_m_K": {"a": 4.0, "b": 3.9, "c": 4.7}, "isotopically_pure_conductivity_W_per_m_K": 4.2, "conductivity_in_100_nm_grains_W_per_m_K": 3.5, "conductivity_by_axis_within_one_100_nm_grain_W_per_m_K": {"a": 3.3, "b": 3.3, "c": 3.9}, "frequency_below_which_heat_is_carried_in_100_nm_grains_cm-1": {"50%": 76, "90%": 235}, "percent_of_heat_by_the_lowest_three_branches_in_100_nm_grains": 59, "lattice_thermal_diffusivity_mm2_per_s": 1.5, "isochoric_heat_capacity_MJ_per_m3_K": 2.82, "heat_carriers": {"median_free_path_nm": 12, "median_speed_km_per_s": 2.3, "median_lifetime_ps": 4.6, "percent_of_heat_capacity_that_carries_half_the_heat": 2.1}, "frequency_below_which_heat_is_carried_cm-1": {"50%": 65, "90%": 215}, "percent_of_heat_by_frequency_cm-1": {"0 to 50": 35, "50 to 100": 34, "100 to 150": 13, "150 to 200": 7, "200 to 250": 6, "250 to 300": 3, "over 300": 4}, "percent_of_heat_by_branch": {"1": 28, "2": 22, "3": 16, "4": 3, "5": 2, "6": 2, "7 to 36": 27}, "modes_that_carry_the_most_heat": [{"branch": 3, "at": "q = (0, 0, 1/9)", "equivalent_wavevectors": 2, "frequency_cm-1": 37, "speed_km_per_s": 5.1, "lifetime_ps": 19, "percent_of_heat": 1.8}, {"branch": 3, "at": "q = (1/9, 0, 0)", "equivalent_wavevectors": 2, "frequency_cm-1": 38, "speed_km_per_s": 5.0, "lifetime_ps": 16, "percent_of_heat": 1.7}, {"branch": 2, "at": "q = (1/9, 1/9, 1/9)", "equivalent_wavevectors": 8, "frequency_cm-1": 34, "speed_km_per_s": 2.8, "lifetime_ps": 18, "percent_of_heat": 1.6}, {"branch": 1, "at": "q = (0, 1/9, 1/9)", "equivalent_wavevectors": 4, "frequency_cm-1": 25, "speed_km_per_s": 2.7, "lifetime_ps": 35, "percent_of_heat": 1.5}, {"branch": 3, "at": "q = (0, 1/9, 0)", "equivalent_wavevectors": 2, "frequency_cm-1": 32, "speed_km_per_s": 4.9, "lifetime_ps": 19, "percent_of_heat": 1.5}, {"branch": 2, "at": "q = (0, 0, 1/9)", "equivalent_wavevectors": 2, "frequency_cm-1": 20, "speed_km_per_s": 2.9, "lifetime_ps": 45, "percent_of_heat": 1.4}, {"branch": 3, "at": "q = (0, 1/9, 1/9)", "equivalent_wavevectors": 4, "frequency_cm-1": 46, "speed_km_per_s": 4.6, "lifetime_ps": 10, "percent_of_heat": 1.3}, {"branch": 1, "at": "q = (1/9, 0, 0)", "equivalent_wavevectors": 2, "frequency_cm-1": 22, "speed_km_per_s": 2.9, "lifetime_ps": 38, "percent_of_heat": 1.3}], "heat_capacity_weighted_anharmonic_linewidth_percent_of_frequency": 3.4, "cubic_forces_at_classical_thermal_displacements_percent_of_harmonic": 23, "four_phonon_percent_of_heat_carrying_phonons_scattering": 11, "tunnelling_percent_of_conductivity": 12}, "measured": ["Measured on MnF2 (P42/mnm): thermal conductivity 7.7 W/(m K) (single crystal, along a, 300 K)."], "structure": {"cell": {"a": 4.956, "b": 5.817, "c": 5.365}, "sites": [["Mn", "4c", 0, 0.1708, 0.25], ["F", "8d", 0.2285, 0.1059, 0.5789]], "relaxed_in": "r²SCAN+U (U = 1.7 eV on Mn)", "starting_structure": "a calculated one from the Materials Project"}, "ground_state": {"method": "r²SCAN+U", "program": "dft", "energy_above_hull_meV_per_atom": 0, "magnetic_order": "antiferromagnetic"}, "notes_on_the_results": {"notes": ["The conductivity would be 11% higher without four-phonon scattering, and unchanged in the relaxation-time approximation.", "Our own correction for the longest sound waves, which phono3py's mesh samples poorly, gives 9% of the conductivity.", "The grains' walls are taken to scatter every phonon. The conductivity in grains includes 0.51 W/(m K) of tunnelling, which was calculated again with the walls' scattering added to the modes' widths. The values by axis within one grain include tunnelling.", "Tunnelling isn't calculated again for the mean values without four-phonon scattering and with one isotope of each element, but is held at 0.51 W/(m K).", "By the fitted force constants, the lowest optical mode at Γ is 88 cm⁻¹, with 88% of its kinetic energy on F and 12% on Mn; and the lowest mode of the waves that double the cell, at q = (1/2, 1/2, 0), is 61 cm⁻¹, with 76% of its kinetic energy on Mn and 24% on F. A mode can be low because its atoms are heavy, so these shares needn't show which atom is held most loosely.", "A separate calculation of its harmonic spectrum, by frozen waves, found no imaginary mode at its own wavevectors.", "The remaining notes are on the crystal's structure and ground state.", "The crystal's relaxation began in space group P-42m with 12 atoms in the primitive cell, and didn't keep that symmetry.", "The pattern of the opposed spins is in doubt, since the order that was lowest in rougher runs seems to lack a change of structure by which the ground state gained. In rougher runs, whose k-points may differ, another magnetic order lies only 2.5 meV per Mn below the one that is given, and has a gap in r²SCAN+U that is about 0.4 eV wider.", "Against the structure on which the magnetic orders were first compared, the lowest one's relaxation strains the crystal by up to 4.2% and shifts atoms by up to 0.80 Å."]}, "run_times": {"this_property": ["Drawing of randomly displaced supercells: 2 s on 4 vCPUs (Intel Xeon).", "r²SCAN+U single point, 62 runs (spin-polarised): from 12 s (72 atoms, 4 k-points) to 91 s (120 atoms, 2×2×2 k-mesh) on 16 vCPUs (AMD EPYC), summing to 36 min.", "PBEsol+U single point, 2 runs (spin-polarised): 21 s (24 atoms, 30 k-points) and 27 s (12 atoms, 240 k-points) on 4 vCPUs (AMD EPYC).", "PBEsol+U single point (24 atoms, 120 k-points, spin-polarised): 16 s on 16 vCPUs (AMD EPYC).", "PBEsol+U relaxation (24 atoms, 30 k-points, spin-polarised, 6 steps): 19 s on 16 vCPUs (AMD EPYC).", "PBEsol+U single point with band energies, 3 runs (12 atoms, 240 k-points, spin-polarised): from 11 s (bands at 27 k-points) to 20 s (bands at 128 k-points) on 16 vCPUs (AMD EPYC), summing to 43 s.", "PBEsol+U DFPT permittivity and Born charges with their ground state (12 atoms, 60 k-points, spin-polarised): 1.9 min on 16 vCPUs (AMD EPYC).", "phono3py and FourPhonon, phonon Boltzmann transport with three-phonon scattering and randomly sampled four-phonon processes, after a fit of force constants to given forces (12 atoms, 729 three-phonon q-points): 3.8 min on 16 vCPUs (Intel Xeon).", "Together these used 12 vCPU-hours."]}}